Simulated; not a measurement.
{"formula": "CmCoH6", "space_group": "R-3m", "property": "electric field gradients and quadrupole couplings", "method": {"name": "r²SCAN", "program": "dft", "known_error": "In our tests on 74 crystals, none a known magnet or with a U, 83 quadrupole couplings lay typically 10% from the measured ones, but small ones can be far off, and in four salts with nearly degenerate d orbitals Fe's Mössbauer splittings were mostly 1.6 to 3 times too large."}, "notes": ["The gradients are for atoms at rest. Vzz is the tensor's principal value of largest size. A coupling is the size of eQVzz/h, for the isotope's tabulated quadrupole moment Q (Stone, IAEA, INDC(NDS)-0833, 2021).", "Spin–orbit coupling is left out, which can move the gradients at and beside Cm. In our tests it moved some heavy elements' by next to nothing, and Bi's in Bi₂Se₃ by over half.", "The gradients are those of the magnetic state, whose order, uneven filling of the orbitals or slight distortion can give a site a gradient or an asymmetry that the structure's symmetry forbids. Where it makes a site's atoms differ, the largest is given. An NQR line leaves out the hyperfine field of that order, which would split it.", "Our tests had no ²H.", "The remaining notes are on the crystal's structure and ground state.", "Nearly all the compounds of Cm from which the hull is built are copies of like elements' compounds, so a missing competing phase is likelier than usual.", "The gap in r²SCAN is typically 20 to 30% too narrow, by our tests.", "With spin–orbit coupling a gap in r²SCAN is usually too narrow, so it needn't be nearer the real one than the gap without.", "r²SCAN can choose the wrong magnetic order, or give one to a crystal that really has none."], "caution": "The crystal's structure or ground state is in some doubt; see the notes after the results.", "values": {"sites": {"Cm": {"Vzz_1e21_V_per_m2": null}, "Co": {"Vzz_1e21_V_per_m2": -1.36, "asymmetry": 0.0, "Vzz_axis": "along c", "isotope": "59Co", "quadrupole_coupling_size_MHz": 13.8, "highest_NQR_line_MHz": 2.96}, "H": {"Vzz_1e21_V_per_m2": 1.08, "asymmetry": 0.37, "isotope": "2H", "quadrupole_coupling_size_MHz": 0.074, "highest_NQR_line_MHz": 0.063}}}, "structure": {"cell": {"a": 4.378, "c": 11.18}, "sites": [["Cm", "3a", 0, 0, 0], ["Co", "3b", 0, 0, 0.5], ["H", "18h", 0.1671, 0.8329, 0.241]], "relaxed_in": "r²SCAN", "starting_structure": "a guess, made by putting other elements into another crystal's structure, with its cell estimated from like compounds, by learned potentials and a fit to DFT's volumes"}, "ground_state": {"method": "r²SCAN", "program": "dft", "energy_above_hull_meV_per_atom": 0, "magnetic_order": "ferromagnetic", "kind_of_order_is_decided_in_this_method": false}, "notes_on_the_results": {"notes": ["In 10²¹ V/m², Vzz comes out as +17.3 (asymmetry 0.00) at Cm. That isn't given as a value, since the f shell may be partly filled, and this calculation can't be relied on for which of its orbitals are filled.", "By Löwdin's projections, Co's d orbitals hold 7.90 electrons, and dxy + dx²−y² − (dxz + dyz)/2 − dz² is −0.04, with z along the axis of Vzz. These counts move charge from anions to cations, so they compare only between sites with like neighbours, and to about 0.03 electron. A positive imbalance makes Vzz more positive, but uneven p orbitals, which aren't counted, often outweigh it.", "The remaining notes are on the crystal's structure and ground state.", "The magnetic order is undecided, since the lowest states are too close to rank with confidence.", "The gap depends on the order: in r²SCAN and on the same k-points, another state, with opposed spins and no net moment, has a gap that is 0.67 eV wider."]}, "run_times": {"this_property": ["r²SCAN single point with electric field gradients (8 atoms, 700 k-points, spin-polarised): 36 s on 4 vCPUs (Intel Xeon).", "r²SCAN single point (8 atoms, 700 k-points, spin-polarised): 44 s on 4 vCPUs (Intel Xeon).", "Together these used 5.3 vCPU-minutes."]}}